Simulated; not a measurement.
{"formula": "Sc3TiP4", "space_group": "Cmmm", "property": "relaxed structure and formation energy", "method": {"name": "r²SCAN", "program": "dft", "known_error": "On compounds other than oxides and halides in our tests, it missed measured formation enthalpies by 0.06 eV per atom and volumes by 1.6% on average. Its competing phases and elements may have used any of our builds. Put on one zero, their energies agreed within 0.13 meV per atom in nine of ten, but about one magnetic run in fifty ended in another state."}, "notes": ["A learned potential took the relaxation's first steps, and DFT finished it. No distortion of lower symmetry was looked for, except any that an order of spins or orbitals brings, so the crystal may be unstable against one.", "The hull is built from a list of measured and predicted phases of these elements, in the same method. Most of those were relaxed by a learned potential and then loosely by DFT, which in a few left the potential's cell as it was.", "In our tests the cohesive energies of 22 transition metals missed by 0.4 eV per atom on average, and a compound carries its elements' errors in proportion.", "The states at the Fermi level are averaged over about 0.1 eV.", "A label such as Sc1 counts that element's sites, in the structure's order.", "The formation energy is relative to hcp Sc (ferromagnetic in r²SCAN, unlike the real metal; the moments lower that metal by about 40 meV per Sc atom), ω-Ti (lower in r²SCAN than its usual form) and black P (measured enthalpies usually start from red P or else from white P, which lies higher).", "Our list of phases has no other structure of this formula, so none was compared."], "values": {"formation_energy_eV_per_atom": -1.566, "energy_above_hull_meV_per_atom": 32, "cohesive_energy_eV_per_atom": 5.35, "band_gap_eV": 0.0, "states_at_fermi_level_per_eV_per_atom": 0.27, "unenhanced_sommerfeld_coefficient_mJ_per_K2_per_mol_of_atoms": 0.63, "density_g_per_cm3": 3.57, "volume_Å3_per_atom": 17.82, "magnetic_order": "none", "dimensions_of_bonding": 3, "is_polar": false, "nearest_neighbours_Å": {"Ti–P": 2.55, "Sc–P": 2.61}, "neighbours": {"Sc1": "6 P at 2.67 Å, 10 Sc at 3.69 Å and 2 Ti at 3.70 Å [ScP₆ octahedron]", "Sc2": "6 P at 2.61 Å, 8 Sc (6 at 3.69 and 2 at 3.70 Å) and 4 Ti at 3.69 Å [ScP₆ octahedron]", "Ti": "6 P (2 at 2.55 and 4 at 2.56 Å) [TiP₆ octahedron]", "P1": "2 Ti at 2.56 Å and 4 Sc (2 at 2.61 and 2 at 2.67 Å)", "P2": "1 Ti at 2.55 Å and 5 Sc (4 at 2.61 and 1 at 2.67 Å)"}, "shortest_distances_of_other_pairs_Å": {"Ti–Ti": 3.69}, "lowest_mixture_of_other_formulas": [{"formula": "ScP", "space_group": "Fm-3m", "share_of_atoms": 0.75, "formation_energy_eV_per_atom": -1.693, "structure_is_from": "the Materials Project"}, {"formula": "TiP", "space_group": "P6_3/mmc", "share_of_atoms": 0.25, "formation_energy_eV_per_atom": -1.314, "structure_is_from": "the Materials Project"}], "energy_above_that_mixture_meV_per_atom": 32}, "structure": {"cell": {"a": 7.405, "b": 10.439, "c": 3.688}, "sites": [["Sc", "2a", 0, 0, 0], ["Sc", "4f", 0.25, 0.25, 0.5], ["Ti", "2b", 0.5, 0, 0], ["P", "4h", 0.2603, 0, 0.5], ["P", "4i", 0, 0.2553, 0]], "relaxed_in": "r²SCAN", "before_relaxation": {"source": "a calculated one from the Alexandria database", "space_group": "Cmmm", "cell": {"a": 7.392, "b": 10.422, "c": 3.691}, "sites": [["Sc", "2a", 0, 0, 0], ["Sc", "4f", 0.25, 0.25, 0.5], ["Ti", "2b", 0.5, 0, 0], ["P", "4h", 0.2602, 0, 0.5], ["P", "4i", 0, 0.2554, 0]]}}, "notes_on_the_results": {"notes": ["Through its 6 P, Sc1 shares edges with 10 Sc and 2 Ti, and corners with 6 Ti. Through its 6 P, Sc2 shares edges with 8 Sc and 4 Ti, and corners with 6 Sc (Sc–P–Sc 177 to 178°). Through its 6 P, Ti shares edges with 10 Sc and 2 Ti, and corners with 6 Sc.", "No lower state came from starting with parallel or opposed spins."]}, "run_times": {"relaxation_and_ground_state": ["The learned potential PET-MAD, first guess at the structure, which DFT may not use (8 atoms): 19 s on 4 vCPUs (AMD EPYC).", "r²SCAN single point, 9 runs (8 atoms): from 5 s (250 k-points, light settings) to 22 s (240 k-points, spin-polarised, light settings) on 4 vCPUs, summing to 1.7 min.", "r²SCAN single point, 5 runs (16 atoms, spin-polarised, light settings): from 10 s (128 k-points) to 13 s (160 k-points) on 16 vCPUs (AMD EPYC), summing to 56 s.", "r²SCAN relaxation (8 atoms, 250 k-points, 4 steps): 7 s on 16 vCPUs (AMD EPYC).", "r²SCAN single point with band energies (8 atoms, 324 k-points, bands at 272 k-points): 7 s on 16 vCPUs (AMD EPYC).", "Together these used 27 vCPU-minutes."]}}